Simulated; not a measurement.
{"formula": "Y4SnPSe2", "space_group": "P2/m", "property": "optical response and colour of a metal", "method": {"name": "r²SCAN+rVV10", "program": "dft", "known_error": "In our tests on 21 metals, its reflectance near 633 nm missed the measured one by 4 percentage points in the median, but by 19 to 28 in copper, TiN and AuAl₂, and in an earlier test by 38 in VN."}, "notes": ["The spectrum is that of independent particles, without local fields or spin–orbit coupling. The free electrons' damping isn't calculated, but taken as 0.1 eV. The transitions between bands are smeared by 0.1 eV, and their lifetimes, which would smooth peaks and dips, are left out.", "A reflectance is a flat surface's at normal incidence, and the colour is that of its mirror reflection in daylight. They and ε are means over polarisations. The film is free-standing and has that mean ε, and the sunlight is AM1.5G. The sphere is far smaller than the wavelength, and a value for a range is a mean over photon energy.", "The lowest plasmon is taken as the first energy at which ε₁ rises through zero with an ε₂ under 2, or under 5 if that zero is sharp. The strongest peak of energy loss can lie far higher. Over 8 eV ε₁ often grazes zero, so the plasmon can be many eV wide, and another zero could have counted. Its energy hasn't been tested against measurement."], "values": {"unscreened_plasma_energy_of_free_electrons_eV": 3.61, "least_unscreened_plasma_energy_over_polarisations_eV": 3.52, "polarisation_of_plasmon_and_onset": "none, as they are those of the mean ε", "lowest_plasmon_eV": 15.84, "interband_onset_eV": null, "reflectance_percent": {"450 nm": 33, "550 nm": 32, "633 nm": 32, "650 nm": 32}, "permittivity_at_633_nm": {"ε1": 5.1, "ε2": 8.0}, "interband_ε2": {"0.5 eV": 6.8, "0.75 eV": 5.2, "1 eV": 4.1, "1.25 eV": 6.5, "1.5 eV": 8.9, "2 eV": 7.8, "3 eV": 8.6, "5 eV": 7.2}, "colour_CIELAB": {"L*": 63, "a*": 2, "b*": -2, "C*": 2}, "sunlight_absorbed_by_an_opaque_piece_percent": 63, "daylight_through_a_10_nm_film_percent": 47, "width_of_hyperbolic_range_eV": 0.0, "absorption_of_a_small_sphere_in_water_um2_per_um3": {"400 to 700 nm": 15, "700 to 1350 nm": 9.5}, "mean_interband_ε2_from_800_to_2500_nm": 6.0}, "structure": {"cell": {"a": 7.177, "b": 4.128, "c": 7.193, "beta": 109.4}, "sites": [["Y", "2m", 0.2372, 0, 0.7362], ["Y", "2n", 0.2467, 0.5, 0.2593], ["Sn", "1a", 0, 0, 0], ["P", "1f", 0, 0.5, 0.5], ["Se", "1e", 0.5, 0.5, 0], ["Se", "1g", 0.5, 0, 0.5]], "relaxed_in": "r²SCAN+rVV10", "starting_structure": "a calculated one from the Alexandria database"}, "ground_state": {"method": "r²SCAN+rVV10", "program": "dft", "energy_above_hull_meV_per_atom": 44, "magnetic_order": "none"}, "notes_on_the_results": {"notes": ["The free electrons' plasma energy is 3.61 eV (3.7 at 34° from a, 3.6 along b and 3.5 at 53° from c). The mean ε₁ first rises through zero at 1.00 eV, but with an ε₂ of 5.4 that is too damped to count as a plasmon. The lowest zero that is sharp, or has little loss, is the plasmon at 15.84 eV.", "Up to 8 eV, the mean ε₂ of the transitions between bands has local peaks of 9.0 at 1.6 eV and 8.6 at 2.9 eV. It is already over 1 at 0.3 eV, the lowest energy that is looked at, so no onset is given. A clear window, in which it stays under 1 just above the plasmon, is looked for only where the plasmon lies under 5 eV.", "At 633 nm, depending on the polarisation, the reflectance runs from 30 to 36%, a contrast of 6 points.", "Between 0.5 and 5 eV, a small sphere of it in water absorbs with its most prominent peak at 0.92 eV, where its cross-section for each volume is 16 μm² per μm³ and ε is −3.5 + 4.2i for the polarisation that absorbs most. By 5 eV that cross-section has risen further, to 41. The sphere's plasmon needs ε₁ near −3.5 and a small ε₂.", "From 6.35 eV to 6.91 eV, ε₁ is negative for one polarisation and positive for another, and that is the widest of several such stretches. But to count as hyperbolic it has to be larger in size than ε₂ in both, and no such range is 0.05 eV wide. Within that stretch it comes nearest at 6.72 eV, where ε is −0.98 + 7.2i along b and 1.1 + 7.7i perpendicular to the bc plane."]}, "run_times": {"this_property": ["r²SCAN+rVV10 single point with independent-particle optics (8 atoms, 288 k-points, 72-point k-mesh for the optics, 125 bands, k·p interpolation between the k-points): 20 s on 16 vCPUs (AMD EPYC)."]}}